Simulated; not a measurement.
{"formula": "Ba2PdAuIn4", "space_group": "Amm2", "property": "Mössbauer parameters", "of": {"nucleus": "197Au"}, "method": {"name": "r²SCAN", "program": "dft", "known_error": "Those of linear gold(I) were 11 to 38% too small, and those of square-planar gold(III) up to 1.9 mm/s off, most of all where the measured one is near zero."}, "notes": ["Spin–orbit coupling is left out, which can move the gradients at and beside Au and In. In our tests it moved some heavy elements' by next to nothing, and Bi's in Bi₂Se₃ by over half.", "The line was fitted to shifts from −1.47 to +2.45 mm/s, so one outside that range may be further off."], "values": {"sites": {"Au": {"isomer_shift_mm_per_s": null, "quadrupole_splitting_mm_per_s": 1.59, "Vzz_1e21_V_per_m2": 14.6, "asymmetry": 0.43, "Vzz_axis": "along c"}}}, "structure": {"cell": {"a": 8.035, "b": 4.564, "c": 12.278}, "sites": [["Ba", "2a", 0, 0, 0], ["Ba", "2b", 0.5, 0, 0.0967], ["Pd", "2a", 0, 0, 0.2726], ["Au", "2b", 0.5, 0, 0.8183], ["In", "4c", 0.1879, 0, 0.7136], ["In", "4c", 0.3032, 0, 0.3821]], "relaxed_in": "r²SCAN", "starting_structure": "a calculated one from the Open Quantum Materials Database"}, "ground_state": {"method": "r²SCAN", "program": "dft", "energy_above_hull_meV_per_atom": 16, "magnetic_order": "none"}, "notes_on_the_results": {"notes": ["The parameters are for atoms at rest. Velocities are for the γ ray of 77.3 keV. The splitting has the sign of eQVzz, for the ground level's tabulated quadrupole moment Q of +547 mb (Stone, IAEA, INDC(NDS)-0833, 2021).", "At Au the isomer shift comes out as +3.96 mm/s.", "By Löwdin's projections in the DFT code, Au's d orbitals hold 9.62 electrons, and dxy + dx²−y² − (dxz + dyz)/2 − dz² is −0.04, with z along the axis of Vzz. These counts move charge from anions to cations, so they compare only between sites with like neighbours, and to about 0.03 electron. A positive imbalance makes Vzz more positive, but uneven p orbitals, which aren't counted, often outweigh it.", "The isomer shift is against a source in Pt, from the density at the nucleus by a straight line that is fitted to the measured shifts of 12 sites. It misses those by nearly a fifth of their range, so the shift isn't given as a value."]}, "run_times": {"this_property": ["r²SCAN single point with electric field gradients (8 atoms, 1,764 k-points): 56 s on 4 vCPUs (AMD EPYC).", "r²SCAN single point with electric field gradients on a coarser k-mesh as a check (8 atoms, 864 k-points): 2.0 min on 4 vCPUs (Intel Xeon).", "r²SCAN single point (8 atoms, 384 k-points): 63 s on 4 vCPUs (AMD EPYC).", "Together these used 16 vCPU-minutes."]}}